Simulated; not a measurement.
{"fragment": "SiCl2N(C(CH3)(NCH3))(CH3)", "formula": "SiC4H9N2Cl2", "face": "CoSi₂(110)", "about": "Part of a network of reactions for the thermal atomic layer deposition of CoSi2 on itself. The slab was cut from the crystal at rev-vdW-DF2's lattice (a = 5.349 Å), and is 7.6 Å thick, with its lowest 60% of atoms held and Co and Si outermost. In rev-vdW-DF2 its surface energy is 16% above that of the lowest face that was tried, (111), at chemical potentials midway between those of the film's equilibria with its two neighbouring solids. In rev-vdW-DF2's tests of this slab with Cl, CO and an adatom, a finer k-mesh than the energies' moved an energy of adsorption by up to 0.03 eV (1.8%), a wider cell (where the site was the same) by 0.02 eV (1.3%), and more held layers by 0.03 eV (1.8%), where the percentages are of those energies' mean size.", "method": "Plane-wave PAW DFT. rev-vdW-DF2 made the structures and vibrations, from starts that learned potentials proposed, and r²SCAN+rVV10, optB88-vdW and RPBE are single points on those structures. optB88-vdW is close kin to rev-vdW-DF2, so their agreement shows little, and RPBE has no dispersion, so it binds large fragments too weakly. A star marks what is adsorbed. Each fragment is alone in its cell on a clean face, where a film that grows is crowded and rough. Energies are electronic, with no zero-point energy unless they say so. The slab is Co30Si60, with its lowest 54 atoms held, in a cell of 1.21 nm² by 25 Å, with a dipole correction. Its k-mesh is 2×2 shifted for structures and 3×3 shifted for energies, which are extrapolated from a Gaussian smearing of 0.2 eV. Each energy had a search for lower electronic states. rev-vdW-DF2's also tested for a magnet, and the other methods have spin only where it found one. Free molecules and solids were relaxed in rev-vdW-DF2 too, in cells and meshes of their own, and each method has one cutoff for them and the slab. Atoms count as bonded within 1.22 times the sum of their covalent radii plus 0.1 Å, and hollows of different stacking aren't told apart. Wavenumbers are with the slab held still, so by the reduced mass the stretch of a bond to one of its atoms is too low, by up to about half where that atom is much the lighter.", "search": "The learned potential PET-MAD relaxed 112 starts, which were made by docking it at random sites. It then tried 96 changes to the lowest. Another learned potential relaxed 144 more starts. DFT relaxed 4 of the proposed structures.", "known_errors": ["Against 9 binding energies of H, O and small molecules on Ru, Rh and Ir, derived from measurements, the mean absolute error was 0.33 eV (29% of the mean size) in rev-vdW-DF2, 0.49 (43%) in r²SCAN+rVV10, 0.33 (29%) in optB88-vdW and 0.29 (25%) in RPBE. In rev-vdW-DF2, all of them were too strong. RPBE's error is mostly that of NH₃ and two alkanes, which it binds too weakly or not at all. In rev-vdW-DF2, 7 differences between them of over 0.2 eV (0.61 on average) were 25% off, and 100% had the right sign. So rev-vdW-DF2 missed our pass mark (0.2 eV and 25%, with differences under 50% off and 85% right in sign). Trends between faces are barely tested. No measured case had a halogen, a precursor or a large ligand, or was on Mo or a compound.", "A random 75 early fragments were searched again, about three times as hard and from another seed. In rev-vdW-DF2 that found a state over 0.1 eV lower (3% of a mean formation energy) in 6 of them, by at most 0.8 eV. The larger ones among them had had about 50 to 65 starts on PET-MAD, where later ones have 112."], "first_starts_that_became_something_else_on_PET-MAD": {"SiClN(C(CH3)(NCH3))(CH3)* + Cl*": 11, "[CH3][N]1[C]2([CH3])[N]([CH3])[Si]12([Cl])[Cl]*": 5, "[CH3][N]1[C]2([CH3])[N]([CH3])[Si]12[Cl]* + Cl*": 4, "[CH3][N]1[Si]2[N]([CH3])[C]12[CH3]* + 2 Cl*": 2, "others": 5}, "formation_energy_eV": {"reaction": "4 CH4(g) + 2 NH3(g) + SiH4(g) + 2 HCl(g) → SiCl2N(C(CH3)(NCH3))(CH3)* + 9.5 H2(g)", "rev-vdW-DF2": 0.29, "r²SCAN+rVV10": 0.43, "optB88-vdW": 0.22, "RPBE": 3.63, "range": "3.41 eV, 298% of their mean size (0.21 eV without RPBE)", "signs": "agree"}, "in_rev-vdW-DF2": {"bonded": "N to 1 Co and 1 Si; C to 1 Co; N to 1 Si; Si to 1 Co and 1 Si", "bonds_to_the_slab_Å": {"N5–Si(s)": [1.87], "N5–Co(s)": [2.02], "C6–Co(s)": [1.97], "N11–Si(s)": [1.98], "Si16–Co(s)": [2.19], "Si16–Si(s)": [2.77]}, "own_bonds_Å": {"C1–N5": 1.48, "N5–C6": 1.43, "C6–C7": 1.51, "C6–N11": 1.51, "N11–C12": 1.48, "N11–Si16": 1.93, "Si16–Cl17": 2.11, "Si16–Cl18": 2.11}, "bader_charge_e": -0.99, "bader_charges_e": {"C1": 0.3, "N5": -1.32, "C6": 0.46, "C7": 0.03, "N11": -1.46, "C12": 0.28, "Si16": 1.93, "Cl17": -0.74, "Cl18": -0.74}, "work_function_eV": {"clean": 5.09, "with_it": 4.47}, "d_band_centre_of_the_bonded_atoms_when_clean_eV": -1.17, "largest_move_of_a_slab_atom_Å": 0.23, "wavenumbers_cm-1": "46 77 82 116 124 133 149 174 208 210 228 250 276 293 337 368 372 383 434 444 464 484 505 567 601 705 859 1000 1010 1048 1077 1082 1109 1133 1146 1231 1354 1391 1397 1409 1414 1429 1432 1443 1461 2918 2934 2938 3009 3011 3024 3032 3034 3061", "poses_and_their_eV_above_it_on_the_structures_mesh": [["N to 1 Co and 1 Si; C to 1 Co; N to 1 Si; Si to 1 Co and 1 Si", 0.0], ["N to 1 Si; Si to 1 Co", 0.0], ["N to 1 Co and 1 Si; Si to 1 Co and 1 Si", 0.01], ["N to 1 Co and 1 Si; Si to 1 Co", 0.01]], "structure_Å": "C1 0.00 0.00 2.36; H2 -0.42 1.01 2.45; H3 0.24 -0.41 3.35; H4 -0.77 -0.63 1.90; N5 1.22 -0.03 1.52; C6 2.35 0.72 1.96; C7 2.15 1.60 3.17; H8 2.95 2.34 3.25; H9 1.21 2.15 3.08; H10 2.12 1.00 4.10; N11 3.68 -0.01 1.91; C12 4.74 0.73 2.62; H13 4.79 1.77 2.25; H14 5.70 0.24 2.41; H15 4.57 0.72 3.70; Si16 3.61 -1.92 2.09; Cl17 2.26 -2.23 3.69; Cl18 5.43 -2.34 3.06; Co(s) 1.84 1.31 0.14; Si(s) 1.40 -1.09 0.00; Si(s) 3.74 -0.19 -0.06; Co(s) 3.22 -2.43 -0.01"}, "run_times": ["a search for a fragment's poses with the learned potential PET-MAD (108 atoms): 1,603 s on 16 vCPUs (Intel Xeon).", "relaxations with a learned potential, and not DFT (108 atoms): 38 s on one shared H100.", "rev-vdW-DF2 relaxation of a slab, 5 runs (90 to 108 atoms): 25 to 263 s each on 16 vCPUs (AMD EPYC, Intel Xeon).", "rev-vdW-DF2 single point on a slab, with a search for lower electronic states, 4 runs (90 to 108 atoms): 59 to 513 s each on 16 vCPUs (AMD EPYC, Intel Xeon).", "r²SCAN+rVV10 single point on a slab, with a search for lower electronic states, 2 runs (90 to 108 atoms): 132 to 314 s each on 16 vCPUs (AMD EPYC, Intel Xeon).", "optB88-vdW single point on a slab, with a search for lower electronic states, 2 runs (90 to 108 atoms): 120 to 154 s each on 16 vCPUs (Intel Xeon).", "RPBE single point on a slab, with a search for lower electronic states, 2 runs (90 to 108 atoms): 38 to 110 s each on 16 vCPUs (AMD EPYC, Intel Xeon).", "rev-vdW-DF2 force constants of an adsorbate by finite differences in the DFT code, 3 runs (108 atoms): 605 to 746 s each on 16 vCPUs (AMD EPYC)."]}